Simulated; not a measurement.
{"formula": "InAs", "space_group": "F-43m", "property": "vacancy", "of": {"defect": "In vacancy", "ends_as": "As on In's site beside a vacancy of As", "charge": 0}, "method": {"name": "r²SCAN+rVV10 supercell, relaxed in a fixed cell", "program": "dft", "known_error": "In 25 pure metals the vacancy's energy was 0.3 eV from the measured one on average and up to 1.1 eV off, and five vacancies other than O's in compounds with a gap were 0.2 to 1.1 eV too low; no alloy or metallic compound was checked, and of magnetic compounds only two oxides, whose O vacancies were 0.3 and 0.9 eV too high."}, "notes": ["It is in a supercell of 64 atoms that repeats every 12.2 Å.", "In the compound the chemical potential of In is at most its element's, and wherever it is lower, the vacancy costs less by as much.", "This functional tends to spread electrons that may really be localised, with a distortion and a deep level, and no starting structure was made to localise a single one.", "Only the neutral defect was calculated, though in a crystal with a gap a charged one may cost less."], "caution": "Some of these results are doubtful; see the notes after them.", "structure": {"cell": {"a": 6.082}, "sites": [["In", "4a", 0, 0, 0], ["As", "4c", 0.25, 0.25, 0.25]], "relaxed_in": "r²SCAN+rVV10", "starting_structure": "a measured one from the Crystallography Open Database"}, "values": {"formation_energy_with_its_atom_put_in_its_element_eV": 3.24, "the_same_with_no_atom_moved_eV": 4.17, "element_as": "fcc In (space group Fm-3m)", "change_of_net_moment_muB": null}, "ground_state": {"method": "r²SCAN+rVV10", "program": "dft", "energy_above_hull_meV_per_atom": 0, "magnetic_order": "none"}, "notes_on_the_results": {"notes": ["Relaxing moves the nearest atoms: 4 As by 0.15 to 2.56 Å inwards. One As atom moves into the empty site and leaves its own, so the defect is an antisite beside a vacancy of As. The distances that shorten by 0.4 Å or more, to under 3.6 Å, are 3 As–As from 4.30 to 2.51 Å and 2 In–In from 4.30 to 3.30 Å.", "It has no moment in this cell, where both spins share an odd number of electrons equally, though a lone vacancy would have at least one unpaired. The crystal's gap in r²SCAN+rVV10 is 0.13 eV, and the vacancy leaves 1.0 electrons in the conduction band or near it. Electrons or holes crowd the band of so small a cell, and an estimate of that, 0.43 eV, has been taken off the energy. Even so, the vacancy's energy can lie 0.5 eV from a lone one's.", "A learned potential (PET-OMat) gave DFT its first guess, and found no other low minimum by pushing the atoms around this vacancy. Two further starting structures for DFT had a new bond between two of the vacancy's anions, or one anion moved into the empty site. One of the second kind gave the lowest form. Such a search can miss a still lower form. Also relaxed: the same site from its first guess, 0.44 eV higher (its largest move is As's 0.37 Å).", "The remaining notes are on the crystal's structure and ground state.", "In r²SCAN+rVV10, a gap as narrow as this crystal's is often half the real one, or less."]}, "run_times": {"this_property": ["The learned potential PET-OMat, relaxations of a supercell with a vacancy (63 atoms, 1 defect position): 39 s on 16 vCPUs (AMD EPYC).", "r²SCAN+rVV10 relaxation in a fixed cell, 5 runs (2×2×2 k-mesh): from 41 s (63 atoms, 4 steps) to 8.8 min (64 atoms, 7 steps) on 16 vCPUs, summing to 18 min.", "r²SCAN+rVV10 single point, 11 runs (63 atoms): from 30 s (2×2×2 k-mesh) to 5.8 min (2×2×2 k-mesh, spin-polarised) on 16 vCPUs, summing to 20 min.", "r²SCAN+rVV10 single point, 4 runs: from 5 s (2 atoms, 864 k-points) to 7.4 min (63 atoms, 2×2×2 k-mesh, spin-polarised) on 4 vCPUs, summing to 10 min.", "Together these used 11 vCPU-hours.", "Its runs, timed or not, include those on the perfect crystal, but not any shared ones behind its element's energy."]}}